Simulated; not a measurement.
{"formula": "Li6FeH8", "space_group": "Fm-3m", "property": "refractive index and optical absorption", "method": {"name": "r²SCAN by independent particles, moved to HSE06's gap, without excitons, local fields, phonons or spin–orbit coupling", "program": "dft"}, "notes": ["The onsets share the error of HSE06's gap. In our tests on eight compounds of Cr, Fe, Co or Ni without moments, HSE06's gap was always wider than the measured one, by 0.5 to 2.3 eV, about as much as it lay above plain r²SCAN's.", "The remaining notes are on the crystal's structure and ground state.", "The gap in r²SCAN is typically 20 to 30% too narrow, by our tests."], "caution": "Some of these results are doubtful; see the notes after them.", "values": {"refractive_index_at_long_wavelengths": 1.82, "electronic_permittivity": 3.31, "refractive_index_at_589_nm": 1.86, "abbe_number": 27, "onset_of_direct_absorption_at_1_per_μm_eV": 3.54, "onset_above_band_gap_eV": 0.43, "onset_of_direct_absorption_at_10_per_μm_eV": 6.04, "direct_absorption_at_589_nm_per_μm": 0, "efficiency_of_an_ideal_solar_cell_0.5_μm_thick_by_direct_absorption_percent": 1.3}, "structure": {"cell": {"a": 7.796}, "sites": [["Li", "24d", 0, 0.25, 0.25], ["Fe", "4a", 0, 0, 0], ["H", "8c", 0.25, 0.25, 0.25], ["H", "24e", 0.2099, 0, 0]], "relaxed_in": "r²SCAN", "starting_structure": "a calculated one, made by putting other elements into a structure from the Materials Project or the Crystallography Open Database and relaxing it with the learned potential PET-OMat"}, "ground_state": {"method": "r²SCAN", "program": "dft", "energy_above_hull_meV_per_atom": 21, "magnetic_order": "none"}, "notes_on_the_results": {"notes": ["The shift to HSE06's gap, of 1.85 eV, is probably set by d or f levels. It would then be false for the other transitions, and this spectrum far from the real one.", "Every transition is moved up by 1.85 eV, which makes the least direct gap 3.11 eV, as in HSE06. That is also its band gap.", "The transition across r²SCAN's least direct gap, at X, is forbidden or nearly so: its Kane energy 2|p|²/m is under 0.01 eV. No transition at that point up to 3.0 eV higher has a mean Kane energy of 1 eV.", "Direct absorption that is under 1 per μm, but can still matter in a thick piece, begins at the least direct gap of 3.11 eV.", "Up to 10 eV, the mean ε₂, smoothed by 0.1 eV, has peaks of 0.25 at 3.7 eV and 6.9 at 8.1 eV.", "Sunlight (AM1.5G) offers 1.3 mA/cm² above the band gap of 3.11 eV, of which a film 500 nm thick on a mirror, with no reflection at its front, absorbs 0.5. With only the radiative loss of a perfect absorber with that gap, a film's efficiency would be 1.3%. That is as uncertain as the absorption near the edge.", "The shift exceeds the gap that it corrects, so the strength of the absorption near the edge is uncertain.", "If this gap lies between the filled and the empty d levels of Fe, HSE06 may overstate it, since in pyrite it sets such levels over 1 eV farther apart than GW does (Zhang and Jiang, 2021, Front. Chem. 9, 747972). The onsets would then be too high, and the index too low."], "on_the_method": {"known_error": "In our test on pyrite, in which so large a shift was set by d levels, this method put the edge of absorption over 1 eV too high."}}, "run_times": {"this_property": ["HSE06 single point with band energies (15 atoms, 5×5×5 k-mesh, bands at 3 k-points): 14 s on 16 vCPUs (AMD EPYC).", "r²SCAN single point with independent-particle optics (15 atoms, 5×5×5 k-mesh, 59 bands, k·p interpolation between the k-points): 28 s on 4 vCPUs (Intel Xeon).", "r²SCAN single point with independent-particle optics (15 atoms, 5×5×5 k-mesh, 1 k-point for the optics, 24 empty bands): 6 s on 4 vCPUs (Intel Xeon).", "Together these used 6.0 vCPU-minutes."]}}